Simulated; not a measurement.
{"material": "amorphous SiO₂/largely crystalline HfO₂ with an oxide layer of 75% Y and 25% Ge", "family": "dipole layers between amorphous silica and largely crystalline hafnia", "design": {"dopant": "Y", "codopant": "Ge", "share": 25}, "added_cations_1e14_per_cm2": {"Ge": 1.81, "Y": 5.44}, "method": "Learned potentials made this structure. NEP89 quenched the two films, and PET-MAD relaxed them, and then, with every mass set to 25 u, melted the middle of the stack at 5000 K, held it at 3200 K for 4.5 ps, cooled it to 1400 K in 9 ps and then to 100 K, and relaxed it. r²SCAN at 500 eV (PAW, Γ point, dipole correction) then relaxed it for up to 12 steps, towards 0.12 eV/Å. Atoms tagged 0 stayed where the potentials put them, and those tagged 2 moved as one body. The undoped stacks' and crystalline oxides' values were calculated beforehand in the DFT code, with the same PAW files. A threshold shift is the vacuum step of a blank, which is the same stack with a layer of HfO₂, less this stack's.", "check_against_measurements": "This method missed its check: for six elements, differences between mean shifts were 0.32 V off, where 0.25 was allowed and predicting no change gives 0.44. That supports a large change's direction, and not its size. The other quantities are unchecked. No measured shift was compared for Ge. Measured with Y alone, in other stacks: −0.14 V for 0.1 nm of its oxide, and −0.22 V for 0.7 nm (Zheng et al., IEEE Transactions on Electron Devices, 2022).", "limits": "There is no silicon channel, gate metal or fixed charge, and the layer was put at the interface by hand. The potentials have no explicit long-range electrostatics. PET-MAD's energies favour large dipoles more than r²SCAN's do, so it probably exaggerates differences between layers. The slab's free faces can set its gap. The melt's height is fixed by an assumed volume for each oxide, which the added thickness mostly repeats.", "note": "This is one small glass. Its step scatters from glass to glass by 0.6 to 1.2 V, depending on the layer, so only the mean of many is a prediction. A state's shares are as the DFT code divides it among the atoms, and another division would give other shares.", "zero_of_the_shifts": "The blank only adds HfO₂ to HfO₂, which should shift nothing, yet its vacuum step lies 0.26 ± 0.05 V from that of the stack with no layer, for an unknown cause. So the zero of these shifts is unsure by about that much, and those from the blank were mostly more negative than the measured ones.", "threshold_shift_of_all_cells_V": {"mean": -0.322, "standard_error": 0.075, "cells": 128, "mean_from_the_stack_with_no_layer": -0.057}, "r2SCAN": {"vacuum_step_hafnia_less_silica_eV": -1.333, "slab_gap_eV": 4.118, "highest_filled_state_shares": {"O": 0.95, "Si": 0.01, "Hf": 0.03, "Y": 0.01, "Ge": 0.0}, "lowest_empty_state_shares": {"O": 0.39, "Si": 0.0, "Hf": 0.61, "Y": 0.0, "Ge": 0.0}, "threshold_shift_V": -0.595, "largest_force_left_eV_per_angstrom": 0.107, "dopants": {"Ge": {"effective_coordination_number": 3.92, "oxygen_bond_angstrom": 1.754, "share_of_its_oxygens_on_Si": 0.0, "share_of_its_oxygens_on_Hf": 0.62}, "Y": {"effective_coordination_number": 5.31, "oxygen_bond_angstrom": 2.273, "share_of_its_oxygens_on_Si": 0.6, "share_of_its_oxygens_on_Hf": 0.36}}, "Si_O_Si_bridges": 41, "oxygens_on_one_Si": 14, "O_O_bonds": 0}, "structure_from_the_learned_potentials": {"cell_angstrom": [10.5, 10.5, 29.0], "elements": "O O O O Si O O Si Si Si O O Si O O O O Si Si O O O O O Si Si O Si O O O O O Si Si Si O Si Si Si Si O O O O O O Si O O O O O O O O O O Si Si Si O O Si O O Si O O O Si O O O O O Hf O O Hf O O O O Hf O O O O O O O Hf O Hf O Hf O O Hf O O Hf Hf Hf Hf O Hf Hf O O Hf O O Hf O O O O O O Hf Hf O Hf O O O O O Hf Hf Hf O O Hf O Hf O O Hf O O O O Y O Ge O O Y O O O O O O Y Ge O O O Y Y Y", "tags": "101101000001100010010001011001010111111110001101100101011110111010010001211112222122122111112211122211121112211212122121211121121212222212211222111111111111111111111", "positions_angstrom": [[0.366, 7.996, 9.825], [8.428, 9.501, 7.436], [1.288, 2.671, 9.56], [0.19, 7.094, 15.924], [6.46, 1.243, 5.96], [5.376, 7.266, 14.128], [7.334, 5.438, 5.677], [0.918, 10.482, 6.474], [5.293, 10.36, 8.205], [8.407, 6.592, 6.135], [3.147, 2.494, 6.043], [10.268, 6.139, 12.88], [6.743, 6.398, 14.06], [2.041, 4.934, 6.013], [6.105, 4.55, 7.927], [6.341, 0.931, 7.552], [5.214, 10.256, 9.821], [0.314, 2.493, 8.287], [7.405, 8.448, 8.132], [1.766, 10.131, 10.195], [0.814, 1.424, 7.197], [8.409, 8.034, 5.305], [5.873, 8.886, 7.743], [5.399, 5.252, 10.105], [0.693, 5.272, 6.881], [5.948, 9.024, 10.769], [8.335, 2.375, 13.42], [3.574, 0.929, 6.088], [9.287, 2.164, 8.68], [4.845, 2.747, 9.809], [3.861, 0.274, 7.564], [3.553, 10.135, 12.276], [2.281, 0.068, 5.576], [0.568, 9.491, 9.293], [3.625, 6.924, 11.654], [0.78, 5.537, 16.099], [6.319, 3.558, 11.997], [1.104, 6.561, 9.67], [9.156, 1.292, 10.071], [10.238, 5.0, 11.793], [2.084, 10.48, 11.775], [7.872, 6.982, 7.627], [10.147, 10.115, 5.526], [5.003, 0.852, 5.29], [6.89, 6.047, 12.43], [0.081, 5.502, 10.298], [0.218, 3.897, 7.546], [7.866, 2.983, 11.999], [2.278, 1.649, 11.762], [9.927, 5.966, 6.11], [1.153, 6.205, 8.109], [6.495, 4.978, 14.841], [7.592, 0.254, 5.3], [4.841, 7.836, 11.018], [3.555, 4.084, 8.054], [7.78, 1.731, 10.861], [4.29, 5.527, 12.304], [7.865, 7.166, 14.949], [1.094, 2.552, 11.156], [6.264, 4.364, 6.295], [5.761, 5.112, 11.677], [9.679, 10.307, 9.672], [2.534, 6.588, 10.46], [4.898, 4.13, 8.967], [10.202, 1.682, 11.31], [6.743, 2.852, 5.845], [3.355, 4.049, 6.428], [0.909, 3.857, 12.058], [0.94, 9.397, 7.678], [4.732, 4.597, 5.74], [8.635, 9.6, 5.827], [7.219, 8.538, 9.792], [4.584, 9.532, 21.895], [0.27, 2.453, 18.093], [4.394, 8.114, 16.252], [5.506, 2.13, 18.731], [9.871, 4.287, 18.284], [7.353, 0.785, 23.654], [2.055, 9.53, 21.688], [0.813, 2.532, 23.277], [7.353, 7.788, 23.666], [8.322, 2.833, 17.842], [7.353, 4.28, 23.661], [4.91, 4.286, 23.703], [4.103, 0.763, 18.185], [4.91, 7.78, 23.706], [4.589, 2.534, 21.89], [8.397, 7.856, 20.126], [2.711, 9.736, 17.986], [8.574, 4.264, 20.045], [0.692, 4.321, 19.871], [2.869, 7.64, 12.894], [6.058, 2.532, 23.283], [9.832, 9.531, 21.897], [4.421, 3.973, 18.352], [6.164, 4.504, 19.285], [7.233, 2.703, 19.528], [4.911, 0.784, 23.706], [7.304, 6.04, 21.705], [6.057, 9.532, 23.286], [10.025, 4.483, 16.022], [3.271, 7.749, 20.031], [9.583, 0.817, 17.825], [0.808, 6.032, 23.279], [1.622, 2.414, 19.623], [1.555, 9.392, 19.722], [2.954, 2.486, 18.151], [3.47, 7.782, 22.174], [6.053, 6.033, 23.286], [1.124, 5.255, 17.687], [9.56, 1.313, 15.884], [8.717, 7.784, 22.188], [3.266, 4.377, 19.98], [7.303, 9.534, 21.701], [7.498, 6.098, 19.521], [4.587, 6.034, 21.886], [10.165, 4.286, 23.708], [4.462, 3.599, 16.226], [2.106, 7.785, 23.652], [8.145, 0.778, 19.687], [9.833, 6.036, 21.893], [1.823, 6.135, 19.512], [7.223, 9.341, 19.412], [3.064, 0.748, 20.068], [3.473, 4.283, 22.171], [2.242, 7.395, 17.728], [5.324, 9.773, 18.837], [2.06, 2.535, 21.688], [6.647, 1.907, 15.819], [2.106, 4.279, 23.646], [4.343, 7.905, 18.172], [3.475, 0.782, 22.172], [8.721, 4.284, 22.186], [10.166, 0.784, 23.706], [9.836, 2.536, 21.894], [0.812, 9.53, 23.278], [2.054, 5.57, 15.14], [8.723, 0.783, 22.183], [2.106, 0.78, 23.642], [6.232, 7.475, 18.849], [8.97, 8.137, 16.254], [2.057, 6.039, 21.693], [10.164, 7.78, 23.71], [7.308, 2.538, 21.699], [4.715, 1.816, 13.703], [4.237, 9.172, 14.26], [0.445, 0.547, 19.574], [1.702, 8.764, 16.78], [2.096, 9.07, 15.14], [6.243, 9.879, 12.086], [9.72, 0.605, 13.888], [9.556, 9.156, 14.688], [8.149, 9.515, 17.62], [4.224, 0.656, 16.161], [0.626, 7.663, 19.883], [8.84, 4.179, 11.569], [4.283, 5.851, 17.72], [8.091, 3.344, 15.498], [4.992, 2.081, 15.388], [8.723, 6.024, 17.963], [0.157, 9.425, 17.356], [0.864, 10.004, 12.736], [0.802, 7.831, 13.724], [4.961, 1.395, 11.59], [4.222, 5.782, 15.466]]}, "structure_after_r2SCAN": {"cell_angstrom": [10.5, 10.5, 29.0], "elements": "O O O O Si O O Si Si Si O O Si O O O O Si Si O O O O O Si Si O Si O O O O O Si Si Si O Si Si Si Si O O O O O O Si O O O O O O O O O O Si Si Si O O Si O O Si O O O Si O O O O O Hf O O Hf O O O O Hf O O O O O O O Hf O Hf O Hf O O Hf O O Hf Hf Hf Hf O Hf Hf O O Hf O O Hf O O O O O O Hf Hf O Hf O O O O O Hf Hf Hf O O Hf O Hf O O Hf O O O O Y O Ge O O Y O O O O O O Y Ge O O O Y Y Y", "tags": "101101000001100010010001011001010111111110001101100101011110111010010001211112222122122111112211122211121112211212122121211121121212222212211222111111111111111111111", "positions_angstrom": [[0.461, 8.013, 9.877], [8.428, 9.501, 7.436], [1.262, 2.688, 9.573], [0.202, 7.076, 15.641], [6.46, 1.243, 5.96], [5.436, 7.32, 13.919], [7.334, 5.438, 5.677], [0.918, 10.482, 6.474], [5.293, 10.36, 8.205], [8.407, 6.592, 6.135], [3.147, 2.494, 6.043], [10.09, 6.134, 12.776], [6.755, 6.397, 13.883], [2.041, 4.934, 6.013], [6.105, 4.55, 7.927], [6.341, 0.931, 7.552], [5.229, 10.227, 9.809], [0.314, 2.493, 8.287], [7.405, 8.448, 8.132], [1.763, 10.249, 10.064], [0.814, 1.424, 7.197], [8.409, 8.034, 5.305], [5.873, 8.886, 7.743], [5.319, 5.271, 10.075], [0.693, 5.272, 6.881], [5.942, 8.985, 10.755], [8.28, 2.329, 13.231], [3.574, 0.929, 6.088], [9.287, 2.164, 8.68], [4.864, 2.725, 9.742], [3.861, 0.274, 7.564], [3.508, 10.133, 12.104], [2.281, 0.068, 5.576], [0.57, 9.494, 9.272], [3.636, 6.882, 11.592], [0.73, 5.491, 15.741], [6.294, 3.542, 11.878], [1.118, 6.544, 9.661], [9.115, 1.24, 10.011], [10.13, 4.994, 11.698], [2.035, 10.508, 11.662], [7.872, 6.982, 7.627], [10.147, 10.115, 5.526], [5.003, 0.852, 5.29], [6.921, 6.046, 12.257], [0.048, 5.51, 10.236], [0.218, 3.897, 7.546], [7.818, 2.946, 11.828], [2.167, 1.661, 11.796], [9.927, 5.966, 6.11], [1.153, 6.205, 8.109], [6.432, 4.963, 14.601], [7.592, 0.254, 5.3], [4.829, 7.796, 10.932], [3.555, 4.084, 8.054], [7.704, 1.663, 10.735], [4.306, 5.499, 12.296], [7.88, 7.086, 14.794], [1.008, 2.558, 11.158], [6.264, 4.364, 6.295], [5.761, 5.093, 11.616], [9.648, 10.257, 9.641], [2.556, 6.48, 10.42], [4.898, 4.13, 8.967], [10.124, 1.659, 11.263], [6.743, 2.852, 5.845], [3.355, 4.049, 6.428], [0.79, 3.868, 12.039], [0.94, 9.397, 7.678], [4.732, 4.597, 5.74], [8.635, 9.6, 5.827], [7.23, 8.528, 9.792], [4.478, 9.532, 21.504], [0.18, 2.445, 17.742], [4.218, 8.095, 15.926], [5.416, 2.131, 18.365], [9.805, 4.272, 17.919], [7.247, 0.785, 23.264], [1.949, 9.53, 21.298], [0.707, 2.532, 22.886], [7.247, 7.788, 23.275], [8.236, 2.835, 17.492], [7.246, 4.28, 23.27], [4.804, 4.286, 23.312], [4.017, 0.753, 17.837], [4.803, 7.78, 23.315], [4.482, 2.534, 21.499], [8.296, 7.857, 19.744], [2.644, 9.729, 17.63], [8.483, 4.276, 19.654], [0.594, 4.316, 19.51], [2.873, 7.604, 12.807], [5.952, 2.532, 22.893], [9.725, 9.531, 21.507], [4.328, 3.98, 17.982], [6.093, 4.514, 18.863], [7.135, 2.714, 19.153], [4.805, 0.784, 23.315], [7.198, 6.04, 21.315], [5.95, 9.532, 22.896], [9.951, 4.47, 15.682], [3.18, 7.756, 19.666], [9.504, 0.781, 17.532], [0.702, 6.032, 22.889], [1.542, 2.404, 19.24], [1.446, 9.342, 19.327], [2.867, 2.472, 17.77], [3.364, 7.782, 21.784], [5.946, 6.033, 22.896], [1.09, 5.197, 17.321], [9.484, 1.274, 15.612], [8.611, 7.784, 21.797], [3.168, 4.373, 19.609], [7.196, 9.534, 21.311], [7.426, 6.106, 19.125], [4.481, 6.034, 21.496], [10.059, 4.286, 23.317], [4.369, 3.616, 15.896], [2.0, 7.785, 23.262], [8.059, 0.784, 19.35], [9.727, 6.036, 21.503], [1.738, 6.108, 19.141], [7.12, 9.346, 19.058], [2.982, 0.752, 19.692], [3.367, 4.283, 21.781], [2.14, 7.391, 17.432], [5.229, 9.755, 18.485], [1.954, 2.535, 21.298], [6.547, 1.866, 15.504], [2.0, 4.279, 23.255], [4.257, 7.884, 17.834], [3.369, 0.782, 21.781], [8.615, 4.284, 21.796], [10.06, 0.784, 23.315], [9.729, 2.536, 21.503], [0.705, 9.53, 22.888], [1.981, 5.506, 14.762], [8.617, 0.783, 21.793], [2.0, 0.78, 23.252], [6.183, 7.476, 18.41], [8.957, 8.054, 16.089], [1.951, 6.039, 21.302], [10.058, 7.78, 23.319], [7.202, 2.538, 21.309], [4.571, 1.962, 13.431], [4.242, 9.211, 14.034], [0.372, 0.54, 19.233], [1.643, 8.744, 16.442], [2.003, 9.15, 14.83], [6.193, 9.815, 12.1], [9.615, 0.511, 13.664], [9.491, 9.083, 14.484], [8.09, 9.531, 17.31], [4.148, 0.632, 15.81], [0.526, 7.622, 19.541], [8.777, 4.137, 11.369], [4.173, 5.85, 17.358], [7.993, 3.323, 15.226], [4.896, 2.1, 15.099], [8.7, 6.086, 17.594], [0.106, 9.379, 17.111], [0.785, 9.938, 12.512], [0.726, 7.833, 13.478], [4.947, 1.385, 11.453], [4.135, 5.782, 15.065]]}, "run_times": ["melt and quench of 2 cells with the learned potential PET-MAD, 64 runs (165 atoms): 2,286 to 6,324 s each on 4 vCPUs (AMD EPYC, Intel Xeon).", "r²SCAN relaxation, 128 runs (165 atoms): 93 to 1,275 s each on 16 vCPUs (AMD EPYC, Intel Xeon).", "HSE06 single point, 4 runs (165 atoms): 415 to 929 s each on 16 vCPUs (AMD EPYC, Intel Xeon)."]}